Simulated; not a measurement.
{"what": "The passage of one V atom through monolayer 1H-TaS₂ with one Ta vacancy.", "series": ["Metals through monolayer 1H-TaS₂ with one Ta vacancy (the metal changes)", "V through openings in monolayer 1H-TaS₂ (the opening changes)", "V through sheets with one metal vacancy (the sheet changes)"], "method": "Plane-wave PAW DFT in our DFT code, with a smooth cutoff about 390 eV, Gaussian smearing of 0.1 eV, a dipole correction and a search for lower electronic states at each minimum and top. Structures, and every value that names no other method, are from rev-vdW-DF2 on a shifted 2×2 k-mesh, at its own lattice constant. The values of r²SCAN+rVV10, RPBE are single points at those structures, and not their own minima or saddles. RPBE has no dispersion. In our tests r²SCAN+rVV10 made cells of this sheet magnetic with no guest, which is probably false and makes that method's values noisy. Each value under energies includes the change that rev-vdW-DF2 gave on a shifted 4×4 k-mesh. The periodic cell is neutral, with one guest, and the sheet free-standing, with no substrate, metal film or field. Energies are static, with no zero-point or thermal terms, and with collinear spin and no spin–orbit coupling.", "search": "The learned potential PET-MAD-S 1.6 proposed the structures: it dropped the atom on up to ten spots of each face (or of one, where they're alike) and put it at 16 random places in the sheet, all within 2.5 Å of the defect's middle. The minima and tops given here were then relaxed in rev-vdW-DF2, with every atom free and the cell fixed, the tops by a climbing elastic band. The atom was also dropped into the widest channel in rev-vdW-DF2 itself. The path is the lowest over all those hops, which may be joined through copies by symmetry. Hops that looked far lower than the highest weren't climbed. No path was tried on which the atom stays behind in place of one of the sheet's, so a lower route may exist.", "lab_check": "The barriers are unchecked, as we found no measured one for a metal's passage through a known opening. Against related measurements, mostly on supported sheets or bulk crystals, r²SCAN+rVV10 missed two of our marks. Taking a top under the free atom's energy plus 0.3 eV as passable, it gave 4 of 5 reported outcomes (3 of them inferred with DFT's help), but not the only one that was blocked, Au at bilayer silica. For K on graphene it gave a binding 46% (0.46 eV) stronger, and a height just over 7% lower, than those on graphite, against marks of 25% and 7%. It met our marks on 6 bond lengths in graphene's holes (1.2% off on average; 4 are EXAFS fits of N-doped carbon powders) and on adatoms' sites and magnetism (5 of 6 right, but not Co's site).", "known_errors": "The search can miss a lower path or minimum. A second one, with other random starts and twice the effort, moved 5 of 58 random cases' barriers by over 0.1 eV: one down by 0.4 eV (53%), and four up by 8 to 14%. Another learned potential led DFT to a barrier over 0.1 eV lower in 2 of 27 (by 4 to 5%), and to such a deeper minimum in 1 of 28 (by 7% of its binding). Cells about twice as large moved 10 barriers by 0.05 eV on average (1.5% of their mean, but 45% of the smallest), and their binding energies by up to 7%, though the cases that depend most on the k-mesh weren't among them. In 4 cases VASP, on the same structures, differed by up to 0.02 eV in the barrier (at most 8%) and up to 0.13 eV in the binding energy (29% of that one).", "definitions": "A minimum counts if the guest has pulled none of the sheet's atoms from its place and lies within 3.3 Å of the defect's axis, or else only where no other was found. A landing is the lowest such one that an atom dropped from that side relaxed into, which can lie within the sheet, or at which the proposed paths stopped at over 2.1 Å from the middle on that side, if the way from there has the same top. A barrier is the path's top over that landing, so it leaves out the energy to get away again afterwards. The binding energy is the free atom's and the empty sheet's, less that of the deepest minimum that counts, which needn't lie on the path. A height is over the sheet's middle plane, as that lies about the atom. The solid metal is bcc V.", "empty_sheet": {"cell": "S32Ta15", "unstrained_lattice_constant_A": 3.325, "faces_are_alike": true, "widest_straight_channel_radius_to_the_nuclei_A": 1.86, "cell_moment_muB": {"rev-vdW-DF2": 0.0, "r²SCAN+rVV10": 0.96, "RPBE": 0.0}, "work_function_of_the_upper_face_eV": 5.86, "about": "This is the lowest form that was found from starts near the plain cut. One whose atoms have hopped to other sites could be lower.", "largest_move_as_the_opening_relaxed_A": 0.86}, "free_atom_moment_muB": {"rev-vdW-DF2": 5.0, "r²SCAN+rVV10": 5.0, "RPBE": 5.0}, "outcome": "From above the atom relaxes as far as it does from below, so no barrier was found on the way in. What holds it back is the depth of its minimum. Another drop stopped further out, at a height of 2.1 Å and 4.3 eV higher in rev-vdW-DF2, and the hop in from there wasn't climbed. In rev-vdW-DF2 the opening holds the atom 5.0 eV more tightly than the perfect sheet does, so getting away costs more than passing.", "energies": {"barrier_from_above_eV": {"rev-vdW-DF2": 0.0}, "binding_energy_eV": {"rev-vdW-DF2": 10.44, "r²SCAN+rVV10": 10.46, "RPBE": 9.75}, "deepest_minimum_over_the_solid_metal_eV": {"rev-vdW-DF2": -4.87}, "deepest_minimum_over_an_adatom_on_the_perfect_sheet_eV": {"rev-vdW-DF2": -4.97, "r²SCAN+rVV10": -5.92, "RPBE": -5.12}}, "agreement": {"binding_energy": "The 3 functionals span 0.71 eV (7% of rev-vdW-DF2's value), and agree on the sign."}, "landing_from_above": {"height_A": -0.0, "nearest_neighbours_A": {"S": [2.41, 2.41, 2.41, 2.41, 2.41, 2.41], "Ta": [3.31, 3.31, 3.31, 3.31, 3.32, 3.32]}, "guest_hirshfeld_moment_muB": 1.04, "guest_bader_charge_e": 1.37, "sheet_bonds_opened": ["S–S from 2.12 to 3.06 Å", "S–S from 2.13 to 3.06 Å"], "largest_move_of_a_sheet_atom_A": 0.81, "cell_moment_muB": {"rev-vdW-DF2": 1.54, "r²SCAN+rVV10": 0.12, "RPBE": 1.32}, "work_function_of_the_upper_face_eV": 6.13}, "structures": {"about": "Cartesian positions in Å, from rev-vdW-DF2, of the guest and of 24 of the sheet's atoms about its way.", "cell": [[13.302, 0.0, 0.0], [-6.651, 11.52, 0.0], [0.0, 0.0, 17.0]], "empty": ["S 1.64 -0.95 1.35", "S 1.39 -0.86 -0.76", "Ta -1.85 3.03 -0.14", "S -0.05 1.65 0.78", "S 0.00 1.89 -1.33", "S -1.63 4.79 1.53", "Ta 1.71 -3.12 0.14", "S 3.33 -3.81 -1.53", "Ta 3.54 0.04 0.10", "S 4.96 -0.98 -1.55", "Ta 1.81 3.04 -0.10", "S 3.31 1.97 1.58", "S 3.36 1.88 -1.58", "S 1.63 4.79 1.55", "S -4.95 -0.94 1.52", "S -3.30 -3.82 -1.52", "Ta -3.27 -0.07 -0.10", "S -1.78 -1.04 1.64", "S -1.80 -1.02 -1.65", "S -3.28 1.90 1.48", "S -3.36 1.91 -1.67", "Ta -1.69 -2.81 0.10", "S -0.03 -3.86 1.66", "S 0.01 -3.79 -1.48"], "landing_from_above": ["V 0.00 0.00 0.00", "S 1.61 -0.93 1.53", "S 1.61 -0.93 -1.53", "Ta -1.64 2.87 0.00", "S 0.00 1.86 1.53", "S 0.00 1.86 -1.53", "S -1.67 4.80 1.57", "Ta 1.67 -2.86 0.00", "S 3.32 -3.84 -1.57", "Ta 3.32 -0.01 0.00", "S 4.99 -0.96 -1.57", "Ta 1.66 2.88 0.00", "S 3.32 1.92 1.55", "S 3.32 1.92 -1.55", "S 1.66 4.80 1.57", "S -4.99 -0.95 1.57", "S -3.33 -3.84 -1.57", "Ta -3.31 -0.02 0.00", "S -1.61 -0.93 1.53", "S -1.61 -0.93 -1.53", "S -3.33 1.92 1.54", "S -3.33 1.92 -1.54", "Ta -1.66 -2.87 0.00", "S 0.00 -3.84 1.55", "S 0.00 -3.84 -1.55"]}, "run_times": ["relaxation with rev-vdW-DF2 in our DFT code (3 atoms): 9 s on 8 vCPUs (AMD EPYC).", "starting structures, relaxed by the learned potential PET-MAD-S 1.6 (47 atoms): 48 s on 4 vCPUs (AMD EPYC).", "rev-vdW-DF2 relaxations in our DFT code, with searches for lower electronic states, 25 runs (47 to 48 atoms): 83 to 1,016 s each on 16 vCPUs (AMD EPYC, Intel Xeon).", "a search for resting places and paths, by the learned potential PET-MAD-S 1.6 (48 atoms): 90 s on 8 vCPUs (AMD EPYC).", "single points in our DFT code, with searches for lower electronic states, by rev-vdW-DF2, r²SCAN+rVV10, RPBE, 3 runs (1 to 48 atoms): 94 to 1,642 s each on 16 vCPUs (AMD EPYC, Intel Xeon).", "rev-vdW-DF2 relaxation of the solid metal in our DFT code (1 atoms): 18 s on 8 vCPUs (AMD EPYC)."]}